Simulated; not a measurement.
{"material": "amorphous Hf₀.₈Al₀.₂O₁.₉ on InP", "family": "amorphous insulators on silicon, germanium and other cubic channels", "design": {"channel": "InP", "host": "Hf", "guest": "Al", "share": 0.2, "nitrogen": 0}, "what": "band alignment of amorphous Hf₀.₈Al₀.₂O₁.₉ and InP(001), as the mean of 10 stacks", "method": "A stack is periodic, with two abrupt interfaces on InP(001), and has no native oxide, interlayer, hydrogen or fixed charge. Both of the channel's faces end in In. The insulator has just enough extra anions to take the electrons of the faces' cut bonds. The insulator was melted and quenched between the faces by the learned potential PET-MAD, with every mass set to 25 u, under restraints that keep the channel whole, its back bonds free of anions, the anions apart and the film unpolarised. Then r²SCAN relaxed it for up to about eight steps at one k-point, with the channel's inner planes held, and lined up the two sides by the potentials at their atoms. The insulator's edges are medians over 6 cells of the glass alone, which PET-MAD quenched and r²SCAN relaxed. They are from PBE0 with 1/ε∞ of exact exchange, in one snapshot of PET-MAD's zero-point and 300 K vibrations. The channel's edges are HSE06's at r²SCAN's lattice, with the valence edge raised as spin–orbit coupling raises r²SCAN's. The code is our DFT code, but for the channel's lattice and spin–orbit shift and the glass's ε∞, which are VASP's. The optical permittivity is from r²SCAN in VASP.", "check_against_measurements": {"summary": "This method failed its check, against internal photoemission from one group on 12 channels and photoemission from seven groups on silicon. Between channels, a change in the insulator's conduction edge over the channel's valence edge was 0.68 eV off (root mean square), where 0.5 was allowed and predicting no change gives 0.70. A change of insulator was 0.69 eV off for electrons, against 0.64, and 0.87 for holes, against 0.92. Without silica, both were about twice as far off as predicting no change. Against internal photoemission, the conduction edges of insulators other than silica lay 0.5 eV too low on silicon, on average, and 0.5 eV too high on germanium. Barriers for holes were 0.7 eV too high on average, and Al₂O₃'s and HfO₂'s on silicon 0.9 to 2.3 eV too high. Nine of the alloy channels weren't compared, SiGe among them. The channel's gap, which the barrier for electrons subtracts, is unchecked, as are the density, the permittivity and the bonds.", "properties": {}}, "caveats": ["The potential feels no long-range field, and it sets where the ions near the interface end up, and so the interface's dipole. Melting eight pairs again in r²SCAN moved their mean barriers by up to 0.7 eV, and the standard errors leave that out.", "A stack has a gap if r²SCAN gives it over 0.3 eV at its one k-point. The others are averaged in, and the mean is unsound if they are the majority.", "By our own rule, a cell is partly crystallised if its cations' strongest Bragg peak is over half a perfect crystal's. Glassy ones have 0.15 to 0.4 of it, and some lie between.", "The hybrid's gaps of these glasses can miss those of real films by about 2 eV either way. Silica's is 9.9 eV against a measured 8.9 (Afanas'ev and Stesmans, 2000)."], "percent_of_stacks_with_a_gap": 100.0, "channel_gap_ev": 1.329, "values": {"electron_barrier_ev": 2.784, "hole_barrier_ev": 2.277, "insulator_gap_ev": 6.39, "density_g_cm3": 7.823, "optical_permittivity": 3.777}, "standard_errors_of_sampling": {"electron_barrier_ev": 0.098, "hole_barrier_ev": 0.105, "insulator_gap_ev": 0.086, "density_g_cm3": 0.069, "optical_permittivity": 0.037}, "standard_deviation_between_stacks_ev": 0.281, "with_the_glass_edges_from": {"r2scan": {"electron_barrier_ev": 2.024, "hole_barrier_ev": 1.247}, "hse06": {"electron_barrier_ev": 2.4, "hole_barrier_ev": 1.97}, "dielectric_dependent_pbe0_at_rest": {"electron_barrier_ev": 2.813, "hole_barrier_ev": 2.435}}, "partly_crystallised_but_counted_with_the_rest": {"stacks": "0 of 10", "cells_of_the_glass": "0 of 6"}, "definitions": "The barrier for holes is the channel's valence edge less the insulator's, and that for electrons is the insulator's conduction edge less the channel's. By our own rule, the glass's valence edge passes over one filled level for every 20 anions, which in oxides usually puts it 0.2 to 0.7 eV under the highest, and with nitrogen can put it further. Its conduction edge passes over up to as many empty levels that are spread over fewer than ten atoms.", "run_times": ["r²SCAN and HSE06 on the channel's crystal in our DFT code (8 atoms): 28 s on 16 vCPUs (AMD EPYC).", "melt, quench and vibrations of the glass with PET-MAD, 6 runs (116 atoms): 1,861 to 2,797 s each on 4 vCPUs (AMD EPYC).", "r²SCAN relaxation of the glass in our DFT code, 6 runs (116 atoms): 190 to 754 s each on 16 vCPUs (AMD EPYC, Intel Xeon).", "levels of the glass in our DFT code, once with HSE06 and twice with dielectric-dependent PBE0, 6 runs (116 atoms): 586 to 992 s each on 16 vCPUs (AMD EPYC, Intel Xeon).", "melt and quench of the insulator on the channel with PET-MAD, 10 runs (245 atoms): 903 to 2,531 s each on 16 vCPUs (AMD EPYC, Intel Xeon).", "r²SCAN relaxation of the stack in our DFT code, 10 runs (245 atoms): 271 to 1,148 s each on 16 vCPUs (AMD EPYC, Intel Xeon)."]}